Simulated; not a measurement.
{"formula": "VMoCo6", "space_group": "P-6m2", "property": "plasma frequency and Fermi velocity", "method": {"name": "r²SCAN", "program": "The DFT code and BoltzTraP2 26.3.1", "known_error": "In our tests on 28 metals, its plasma frequencies missed the measured ones by 13% in the median and were mostly too high, most of all in the magnets Fe and FeSn, at 1.7 and 2.6 times the measured."}, "notes": ["BoltzTraP2 interpolated the bands from 444 irreducible k-points. The sums over the Fermi surface are at 300 K, without spin–orbit coupling. The plasma frequency is Drude's, unscreened. All electrons are taken to have one mean free path λ, which isn't calculated. Correlations that make electrons heavier are left out.", "These are the figures of the magnetic order that is given, and can change much with that order.", "The remaining notes are on the crystal's structure and ground state.", "r²SCAN puts the magnetic metals Cr, Fe and Co too low in energy beside many of their compounds, so one that has been made can seem unstable, most of all where that element is among its competing phases.", "r²SCAN can give a metal moments that are too large, or that the real one lacks, and can choose the wrong order."], "structure": {"cell": {"a": 5.024, "c": 4.037}, "sites": [["V", "1a", 0, 0, 0], ["Mo", "1d", "1/3", "2/3", 0.5], ["Co", "3j", 0.5047, 0.4953, 0], ["Co", "3k", 0.8306, 0.1694, 0.5]], "relaxed_in": "r²SCAN", "starting_structure": "a guess, made by putting other elements into a structure that a learned potential had relaxed, and scaling its cell"}, "values": {"plasma_frequency_eV": 2.83, "rms_fermi_velocity_1e5_m_per_s": 3.47, "resistivity_times_mean_free_path_1e-16_ohm_m2": 25.8, "lowest_plasma_frequency_eV": 2.65, "highest_plasma_frequency_eV": 3.17, "resistivity_times_mean_free_path_along_best_axis_1e-16_ohm_m2": 19.0, "resistivity_times_mean_free_path_along_worst_axis_1e-16_ohm_m2": 31.4, "spin_polarisation_of_current_percent": -45}, "ground_state": {"method": "r²SCAN", "program": "dft", "energy_above_hull_meV_per_atom": 92, "magnetic_order": "ferrimagnetic"}, "notes_on_the_results": {"notes": ["The plasma frequency is 2.65 eV in the ab plane and 3.17 along c, with a root mean square of 2.83.", "The resistivity times λ is 31.4 × 10⁻¹⁶ Ω m² in the ab plane and 19.0 along c, with a harmonic mean of 25.8.", "The mean plasma frequency is 1.49 eV for the majority spin and 2.41 eV for the minority spin, which add in squares. In these sums the two spins have 0.09 and 0.19 states per eV and atom, with root-mean-square velocities of 3.24 and 3.57 × 10⁵ m/s. With one relaxation time, the current's spin polarisation is 45%, in favour of the minority spin."]}, "run_times": {"this_property": ["r²SCAN single point with band energies, 5 runs (8 atoms, 1,200 k-points, spin-polarised): from 21 s (bands at 84 k-points) to 77 s (bands at 444 k-points) on 16 vCPUs, summing to 3.3 min.", "BoltzTraP2, band interpolation and Boltzmann transport, 3 runs (8 atoms, 21 bands): from 8 s (84 irreducible k-points) to 11 s (444 irreducible k-points) on 4 vCPUs (AMD EPYC), summing to 27 s.", "Together these used 54 vCPU-minutes."]}}